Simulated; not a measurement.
{"formula": "Ti2AlN", "space_group": "P6_3/mmc", "property": "lattice thermal conductivity", "of": {"temperature_K": 600}, "method": {"name": "the phonons' Boltzmann equation with three-phonon, four-phonon and isotope scattering but none by electrons, and wave-like tunnelling between branches, on forces from r²SCAN", "program": "The DFT code, phono3py 4.13 and FourPhonon 1.3, with our own scripts for the force constants", "known_error": "In our test on six metals, against the lattice's part in published calculations that have the electrons' scattering, three came within 15% and three were about 2 to 4 times too high, and four carbides and nitrides that we checked for their high values were 4 to 9 times too high."}, "notes": ["The crystal is taken as perfectly ordered, and any mixing of its elements on one kind of site, as in a solid solution, would usually lower the conductivity, and greatly if their masses differ widely.", "The conductivity is a mean over directions, for the perfect lattice as it is at 0 K, whether or not that survives to this temperature.", "The force constants were fitted to the forces in 78 randomly displaced supercells, without the long-range forces of Born charges, which need a gap.", "In r²SCAN the crystal has no gap, or one of under 0.1 eV. Heat that electrons carry, which is most of a good metal's, is left out, and so is their scattering of phonons. In our test, InAs, InSb and black phosphorus, whose calculated gaps are under 0.1 eV, came within 13% of their measured conductivities. Cu, TiC and θ-TaN came within 15% of the lattice's part in published calculations that have that scattering, but W was 4 times as high. Al was about 2 to 3.5 times as high as published even without it.", "The strongest bonds set the cubic forces' share, which says little of a loosely held atom.", "The carriers' medians are weighted by the heat that each mode carries, and that of the free path needn't be the product of the other two. These medians follow whichever modes still carry the heat, so more scattering can raise them.", "Branches are counted from the lowest at each wavevector.", "The phonons' mesh has 1,083 wavevectors, and a listed mode's share of the heat is that of all its equivalent wavevectors together. The modes nearest Γ also stand for the longer waves that the mesh misses, so their shares, and those of the lowest frequencies, depend on the mesh. The four-phonon rates are sampled at random, so the lifetime and share of a mode that is scattered mostly that way can be far off.", "Tunnelling between branches is in the conductivity, and is left out of the shares of the heat and of the medians. Tunnelling isn't calculated again for any figure in grains, with one isotope or without four-phonon scattering.", "The grains' walls are taken to scatter every phonon.", "The heat capacity and the diffusivity too are the vibrations' alone.", "The supercells' electrons are smeared by 0.2 eV, which weakens any anomaly that comes from the Fermi surface.", "Wavevectors q are in the reciprocal axes of the conventional cell."], "values": {"conductivity_W_per_m_K": 17, "conductivity_by_axis_W_per_m_K": {"a": 20, "b": 20, "c": 11}, "isotopically_pure_conductivity_W_per_m_K": 17, "conductivity_in_100_nm_grains_W_per_m_K": 13, "lattice_thermal_diffusivity_mm2_per_s": 5.7, "isochoric_heat_capacity_MJ_per_m3_K": 2.97, "heat_carriers": {"median_free_path_nm": 22, "median_speed_km_per_s": 3.8, "median_lifetime_ps": 5.6, "percent_of_heat_capacity_that_carries_half_the_heat": 4.1}, "frequency_below_which_heat_is_carried_cm-1": {"50%": 174, "90%": 272}, "percent_of_heat_by_frequency_cm-1": {"0 to 50": 6, "50 to 100": 17, "100 to 150": 17, "150 to 200": 22, "200 to 250": 21, "250 to 300": 11, "300 to 350": 5, "over 350": 1}, "percent_of_heat_by_branch": {"1": 12, "2": 11, "3": 15, "4": 12, "5": 12, "6": 8, "7 to 24": 29}, "modes_that_carry_the_most_heat": [{"branch": 3, "at": "q = (1/19, 0, 0)", "equivalent_wavevectors": 6, "frequency_cm-1": 58, "speed_km_per_s": 8.3, "lifetime_ps": 20, "percent_of_heat": 2.8}, {"branch": 1, "at": "q = (1/19, 0, 0)", "equivalent_wavevectors": 6, "frequency_cm-1": 36, "speed_km_per_s": 5.3, "lifetime_ps": 46, "percent_of_heat": 2.6}, {"branch": 4, "at": "q = (1/19, 0, 1/3)", "equivalent_wavevectors": 12, "frequency_cm-1": 92, "speed_km_per_s": 8.1, "lifetime_ps": 7.3, "percent_of_heat": 2.1}, {"branch": 2, "at": "q = (1/19, 0, 0)", "equivalent_wavevectors": 6, "frequency_cm-1": 39, "speed_km_per_s": 5.6, "lifetime_ps": 30, "percent_of_heat": 2.0}, {"branch": 5, "at": "q = (2/19, 1/19, 1/3)", "equivalent_wavevectors": 24, "frequency_cm-1": 158, "speed_km_per_s": 6.4, "lifetime_ps": 7.4, "percent_of_heat": 1.8}, {"branch": 1, "at": "q = (1/19, 0, 1/3)", "equivalent_wavevectors": 12, "frequency_cm-1": 53, "speed_km_per_s": 4.9, "lifetime_ps": 16, "percent_of_heat": 1.7}, {"branch": 2, "at": "q = (1/19, 0, 1/3)", "equivalent_wavevectors": 12, "frequency_cm-1": 58, "speed_km_per_s": 5.3, "lifetime_ps": 12, "percent_of_heat": 1.5}, {"branch": 3, "at": "q = (1/19, 1/19, 0)", "equivalent_wavevectors": 6, "frequency_cm-1": 98, "speed_km_per_s": 7.7, "lifetime_ps": 12, "percent_of_heat": 1.2}], "heat_capacity_weighted_anharmonic_linewidth_percent_of_frequency": 0.97, "cubic_forces_at_classical_thermal_displacements_percent_of_harmonic": 18, "four_phonon_percent_of_heat_carrying_phonons_scattering": 17, "tunnelling_percent_of_conductivity": 1}, "structure": {"cell": {"a": 2.977, "c": 13.607}, "sites": [["Ti", "4f", "1/3", "2/3", 0.5857], ["Al", "2c", "1/3", "2/3", 0.25], ["N", "2a", 0, 0, 0]], "relaxed_in": "r²SCAN", "starting_structure": "a calculated one from the Materials Project"}, "ground_state": {"method": "r²SCAN", "program": "dft", "energy_above_hull_meV_per_atom": 0, "magnetic_order": "none"}, "notes_on_the_results": {"notes": ["The conductivity would be 30% higher without four-phonon scattering, and 6% lower in the relaxation-time approximation.", "Our own correction for the longest sound waves, which phono3py's mesh samples poorly, gives 7% of the conductivity.", "A separate calculation of its harmonic spectrum, by frozen waves, found no imaginary mode at its own wavevectors."]}, "run_times": {"this_property": ["Drawing of randomly displaced supercells: 2 s on 4 vCPUs (Intel Xeon).", "r²SCAN single point, 82 runs: from 10 s (24 atoms, 50 k-points) to 76 s (40 atoms, 105 k-points) on 16 vCPUs, summing to 37 min.", "phono3py and FourPhonon, phonon Boltzmann transport with three-phonon scattering and randomly sampled four-phonon processes, after a fit of force constants to given forces (8 atoms, 1,083 three-phonon q-points): 1.8 min on 16 vCPUs (AMD EPYC).", "Together these used 10 vCPU-hours."]}}